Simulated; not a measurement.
{"material": "Al0.67Sc0.33N with Ca on 4.17% of the cation sites and O on 4.17% of the anion sites, stress-free", "series": ["Wurtzites with 2 Ca on cation sites and 2 O on anion sites, in a cell of 48 formula units, stress-free: the host changes", "Al0.67Sc0.33N with 2 X on cation sites and 2 O on anion sites, in a cell of 48 formula units, stress-free: the element X changes", "Al0.67Sc0.33N with n Ca on cation sites and n O on anion sites, in a cell of 48 formula units, stress-free: the number n changes"], "method": "Plane-wave PAW DFT in our DFT code, with static nuclei, in a neutral periodic cell of 48 formula units, Al30Sc16Ca2N46O2. Structures were searched with the learned potential PET-MAD, which also proposed the steps, and relaxed on r²SCAN+rVV10's forces at the k-point (¼, ¼, ¼). Values in r²SCAN, PBEsol and LDA are each relaxed again in that functional, on its own lattice, and HSE06's are single points on the r²SCAN+rVV10 structures. Energies, gaps and charges are taken on four k-points that include Γ, after a search for lower electronic states, which also tries spin in the main method, and in the others if the gap is narrow. A gap is between the last filled and the first empty level there, a defect's included. The smooth cutoff is centred at 570 eV, or 510 eV in HSE06. The cell's size and c/a are free, and it keeps its hexagonal shape. The cations are in one fixed quasi-random arrangement. Coordinations are Hoppe's effective ones, with their weighted bond lengths. The dopants' and vacancies' sites aren't searched again in the reversed state, so it can differ in energy. Uniform reversal is a climbing elastic band on which the columns of atoms along c are held in step. The atoms are otherwise free. A barrier is its top over the starting state. That top wasn't tested for a second unstable direction, so a lower way may lie beside it. The polarisation is half the charge that a reversal moves along c, by Berry phases. Those phases, and the images' and the reversed state's energies, are at (¼, ¼, ¼). The steepest slope is the field along c at which the band's own path would run downhill throughout. Nothing is relaxed in a field, so it only estimates the intrinsic coercive field. Real films switch by nuclei and moving walls, at lower fields. The free path holds no atoms, and its barrier depends on the cell's size. It was searched with PET-MAD, on which its way between the saddles rests. The other methods have only the saddle that is highest in the main one.", "known_errors": ["The checks against measurements give mean differences, for r²SCAN+rVV10 unless another method is named. Our marks were set beforehand. A value's is in brackets, and changes between compositions or stresses have to be within 50% of their size, with 80% going the right way.", "The polarisation, against the remanent one of AlScN, AlBN, AlYN, AlGdN, GaScN and ZnMgO films: 7% off on 15 values (mark 10%); the changes are 37% off; 6 of 6 go the right way. This met our marks.", "The steepest slope of a uniform reversal's energy against its polarisation, in stress-free cells, against alloy films' coercive fields: 4.0 times as large on 9 values (mark 50%). This missed our marks. In clamped AlScN it's 6 times. Films switch by nuclei and moving walls.", "That slope's relative changes, against those of coercive fields: the changes are 39% off; 12 of 14 go the right way. This met our marks.", "Barriers have no measured values. Other dopants weren't checked, nor the effects of vacancies.", "VASP's r²SCAN+rVV10 differs by 1% on 6 barriers (of 228 meV per formula unit on average).", "In undoped crystals, on 24 barriers (of 409 meV per formula unit on average), the differences from the RPA are 3% for r²SCAN+rVV10, 4% for r²SCAN, 8% for PBEsol, 4% for LDA and 2% for HSE06.", "The free path is searched twice, the second time harder, and the lower sound one is kept. ", "Our DFT code warns that the Berry phases' mesh is coarse, but 2×2×4 k-points changed 7 polarisations by 0.2% at most.", "Another quasi-random arrangement of the dopants changed 12 uniform barriers by 4% on average, and 19 meV per formula unit at most."], "starting_state": {"r²SCAN+rVV10": {"a_A": 3.303, "c_A": 4.952, "c_over_a": 1.499, "mean_u": 0.4029, "least_and_most_buckling_of_a_column_A": [0.17, 0.61], "volume_per_cation_site_A3": 23.39, "by_element": {"Al": {"coordination": 4.0, "bond_A": 1.908, "bader_charge_e": 2.49}, "Sc": {"coordination": 4.0, "bond_A": 2.079, "bader_charge_e": 1.89}, "Ca": {"coordination": 4.1, "bond_A": 2.258, "bader_charge_e": 1.45}, "N": {"coordination": 3.7, "bond_A": 1.951, "bader_charge_e": -2.28}, "O": {"coordination": 3.6, "bond_A": 2.02, "bader_charge_e": -1.48}}}, "gap_eV": {"r²SCAN+rVV10": 3.17, "HSE06": 4.09}}, "uniform_reversal": {"by the layered hexagonal structure": {"motion": "Each buckled layer flattens, and buckles the other way.", "barrier_meV_per_formula_unit": {"r²SCAN+rVV10": 91.2, "r²SCAN": 100.0, "PBEsol": 60.8, "LDA": 54.7, "HSE06": 90.6}, "polarisation_uC_per_cm2": {"r²SCAN+rVV10": 101.1, "r²SCAN": 102.4, "PBEsol": 98.4, "LDA": 97.9}, "steepest_slope_as_a_field_there_and_back_MV_per_cm": {"r²SCAN+rVV10": [12.1, 13.2], "r²SCAN": [13.0, 14.2], "PBEsol": [8.5, 9.4], "LDA": [7.9, 8.7]}, "reversed_state's_energy_meV_per_formula_unit": {"r²SCAN+rVV10": 5.0, "r²SCAN": 4.5, "PBEsol": 5.4, "LDA": 6.2}, "r²SCAN+rVV10": {"anions'_mean_travel_against_the_cations_A": 0.988, "effective_charge_of_an_anion_over_that_travel_e": -2.99, "images": {"charge_switched_uC_per_cm2": [0.0, 7.5, 17.6, 32.2, 53.1, 82.7, 124.0, 143.1, 161.4, 175.9, 186.9, 195.5, 202.2], "energy_meV_per_formula_unit": [0.0, 5.2, 20.8, 46.1, 72.4, 86.1, 90.6, 85.9, 69.1, 46.1, 25.2, 10.4, 5.0], "largest_force_left_eV_per_A": 0.04}}, "top": {"r²SCAN+rVV10": {"a_A": 3.434, "c_A": 4.389, "c_over_a": 1.278, "mean_u": 0.5229, "least_and_most_buckling_of_a_column_A": [-0.12, -0.07], "volume_per_cation_site_A3": 22.4, "by_element": {"Al": {"coordination": 4.3, "bond_A": 1.961, "bader_charge_e": 2.51}, "Sc": {"coordination": 4.7, "bond_A": 2.107, "bader_charge_e": 1.89}, "Ca": {"coordination": 4.9, "bond_A": 2.235, "bader_charge_e": 1.42}, "N": {"coordination": 4.3, "bond_A": 2.007, "bader_charge_e": -2.28}, "O": {"coordination": 3.8, "bond_A": 2.039, "bader_charge_e": -1.57}}}, "gap_eV": {"r²SCAN+rVV10": 2.02, "HSE06": 2.85}}}}, "lowest_free_path_found": {"search": "PET-MAD relaxed 10 paths, towards 1 reversed state. The one that was kept, by its r²SCAN+rVV10 top, began as the route by the layered hexagonal structure, taken by single columns. It has 16 high summits in PET-MAD, of which r²SCAN+rVV10 refined 1.", "barrier_meV_per_formula_unit": {"r²SCAN+rVV10": 63.6, "r²SCAN": 63.3, "PBEsol": 55.0, "HSE06": 61.6}, "r²SCAN+rVV10": {"barrier_eV_per_cell": 3.05, "barrier_over_the_lowest_uniform_one": 0.7, "columns_at_the_top": {"under a fifth of the way": 10, "on their way": 3, "over four fifths of the way": 11}}, "top": {"r²SCAN+rVV10": {"a_A": 3.34, "c_A": 4.838, "c_over_a": 1.449, "mean_u": 0.5124, "least_and_most_buckling_of_a_column_A": [-0.55, 0.52], "volume_per_cation_site_A3": 23.37, "by_element": {"Al": {"coordination": 3.9, "bond_A": 1.908, "bader_charge_e": 2.49}, "Sc": {"coordination": 4.1, "bond_A": 2.089, "bader_charge_e": 1.89}, "Ca": {"coordination": 4.5, "bond_A": 2.267, "bader_charge_e": 1.44}, "N": {"coordination": 3.7, "bond_A": 1.953, "bader_charge_e": -2.28}, "O": {"coordination": 3.6, "bond_A": 1.993, "bader_charge_e": -1.53}}}, "gap_eV": {"r²SCAN+rVV10": 2.67, "HSE06": 3.52}}}, "changes": {"from": "AlN with Sc on 33.3% of the cation sites, stress-free", "the barrier to uniform reversal by the layered hexagonal structure, in meV per formula unit": {"r²SCAN+rVV10": 9.4, "r²SCAN": 8.8, "PBEsol": 8.1, "LDA": 8.7, "HSE06": 10.3, "methods_agree_on_the_sign": "yes"}, "the barrier on the lowest free path found, in meV per formula unit": {"r²SCAN+rVV10": 3.6, "r²SCAN": 5.2, "HSE06": 4.7, "methods_agree_on_the_sign": "too close to tell among these, but there is no value in LDA"}, "the polarisation that reverses by the layered hexagonal structure, in μC/cm²": {"r²SCAN+rVV10": -9.4, "r²SCAN": -8.9, "PBEsol": -10.0, "LDA": -10.7, "methods_agree_on_the_sign": "yes"}}, "r²SCAN+rVV10_structure_at_the_top_by_the_layered_hexagonal_structure": {"cell_A": [[10.301, 0.0, 0.0], [0.0, 11.894, 0.0], [0.0, 0.0, 8.778]], "fractional_positions": {"Al": "0.9992 0.0090 0.9693; 0.1599 0.2477 0.9655; 0.9989 0.1608 0.2247; 0.9977 0.0054 0.4703; 0.1594 0.2459 0.4729; 0.9963 0.1620 0.7149; 0.1622 0.4128 0.7118; 0.1644 0.9272 0.2207; 0.9929 0.4957 0.4825; 0.0006 0.6691 0.7121; 0.1616 0.9230 0.7170; 0.3311 0.1683 0.2184; 0.5019 0.4142 0.2203; 0.5053 0.2486 0.4644; 0.3348 0.4947 0.9675; 0.5050 0.7474 0.9620; 0.5027 0.9189 0.2229; 0.5068 0.7548 0.4767; 0.5057 0.9169 0.7165; 0.8342 0.2415 0.9647; 0.6700 0.1611 0.2321; 0.6686 0.9978 0.4665; 0.8335 0.2416 0.4746; 0.6698 0.1562 0.7098; 0.6624 0.5048 0.9686; 0.8361 0.9289 0.2296; 0.6683 0.5005 0.4713; 0.8308 0.7568 0.4854; 0.6675 0.6742 0.7113; 0.8365 0.9253 0.7098", "Sc": "0.1674 0.4042 0.2242; 0.9996 0.4957 0.9536; 0.1658 0.7581 0.9692; 0.1644 0.7578 0.4703; 0.3335 0.9989 0.9722; 0.5081 0.2503 0.9814; 0.3371 0.0036 0.4699; 0.3324 0.1722 0.7225; 0.5054 0.4149 0.7228; 0.3417 0.6688 0.2198; 0.3354 0.4927 0.4727; 0.3380 0.6664 0.7221; 0.6711 0.9985 0.9744; 0.8231 0.4027 0.2233; 0.8314 0.7578 0.9547; 0.6636 0.6711 0.2289", "Ca": "0.9929 0.6683 0.2242; 0.8257 0.4082 0.7196", "N": "0.0001 0.0019 0.2358; 0.1632 0.2327 0.2357; 0.9989 0.1648 0.4812; 0.1521 0.4081 0.4809; 0.9994 0.0018 0.7285; 0.1489 0.2527 0.7287; 0.9990 0.1692 0.9833; 0.1738 0.4089 0.9786; 0.1780 0.7692 0.2296; 0.9844 0.6627 0.4907; 0.1559 0.9301 0.4825; 0.0161 0.5084 0.7194; 0.1588 0.7605 0.7264; 0.9963 0.6664 0.9667; 0.1539 0.9304 0.9815; 0.3373 0.0042 0.2297; 0.5018 0.2472 0.2355; 0.3335 0.1814 0.4781; 0.5142 0.4087 0.4777; 0.3356 0.9920 0.7285; 0.5175 0.2398 0.7305; 0.3230 0.1746 0.9843; 0.5019 0.4254 0.9869; 0.3408 0.4903 0.2301; 0.5032 0.7638 0.2393; 0.3461 0.6706 0.4820; 0.5128 0.9142 0.4818; 0.3230 0.4887 0.7318; 0.5134 0.7589 0.7265; 0.3456 0.6602 0.9754; 0.5019 0.9035 0.9838; 0.6666 0.9986 0.2384; 0.8350 0.2306 0.2414; 0.6651 0.1610 0.4732; 0.8302 0.4123 0.4721; 0.6691 0.9965 0.7239; 0.8312 0.2212 0.7255; 0.6792 0.1670 0.9937; 0.8202 0.4072 0.9868; 0.6551 0.4983 0.2362; 0.6710 0.6701 0.4822; 0.8358 0.9219 0.4776; 0.6562 0.5218 0.7308; 0.8320 0.7605 0.7169; 0.6620 0.6656 0.9805; 0.8481 0.9261 0.9889", "O": "0.9962 0.4868 0.2448; 0.8224 0.7762 0.2456"}}, "notes_on_the_results": {"doubts": ["In LDA no saddle was found near the free path's top, so it has no value there."]}, "run_times": ["one route's r²SCAN+rVV10 relaxations and elastic bands in our DFT code, with starts and steps from PET-MAD (96 atoms): 1,084 s on 8 vCPUs (Intel Xeon).", "a search for paths with PET-MAD, and its r²SCAN+rVV10 saddles in our DFT code, 2 runs (96 atoms): 2,937 to 6,111 s each on 16 vCPUs (AMD EPYC, Intel Xeon).", "r²SCAN+rVV10 single points in our DFT code, with a search for lower electronic states and Bader charges (96 atoms): 477 s on 8 vCPUs (AMD EPYC).", "the phases, bands and saddle relaxed again in r²SCAN, in our DFT code, with steps from PET-MAD (96 atoms): 672 s on 8 vCPUs (Intel Xeon).", "r²SCAN single points in our DFT code, with a search for lower electronic states (96 atoms): 446 s on 8 vCPUs (Intel Xeon).", "the phases, bands and saddle relaxed again in PBEsol, in our DFT code, with steps from PET-MAD (96 atoms): 1,556 s on 8 vCPUs (Intel Xeon).", "PBEsol single points in our DFT code, with a search for lower electronic states (96 atoms): 101 s on 8 vCPUs (AMD EPYC).", "the phases, bands and saddle relaxed again in LDA, in our DFT code, with steps from PET-MAD (96 atoms): 545 s on 8 vCPUs (AMD EPYC).", "LDA single points in our DFT code, with a search for lower electronic states (96 atoms): 114 s on 8 vCPUs (Intel Xeon).", "HSE06 single points in our DFT code, with a search for lower electronic states (96 atoms): 846 s on 16 vCPUs (AMD EPYC).", "r²SCAN+rVV10 single points in our DFT code, with a search for lower electronic states and Berry phases (96 atoms): 592 s on 8 vCPUs (Intel Xeon).", "r²SCAN single points in our DFT code, with a search for lower electronic states and Berry phases (96 atoms): 719 s on 8 vCPUs (Intel Xeon).", "PBEsol single points in our DFT code, with a search for lower electronic states and Berry phases (96 atoms): 164 s on 8 vCPUs (Intel Xeon).", "LDA single points in our DFT code, with a search for lower electronic states and Berry phases (96 atoms): 85 s on 8 vCPUs (AMD EPYC)."]}